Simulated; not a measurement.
{"formula": "Y6Ge2SbS3", "space_group": "C2/m", "property": "Bader charges", "method": {"name": "r²SCAN, with Bader's analysis of the density", "program": "our DFT code", "known_error": "In our tests on over 100 crystals, our DFT code's and VASP's mean charges of an element differed by 0.01 e in the median, and by about 0.3 e at most, in perchlorates, where our DFT code's match a calculation with all the electrons."}, "notes": ["A Bader charge is not an oxidation state: in a salt it's usually smaller, and in an alloy it also counts how the atoms share the space.", "Our own script averages the atoms' charges, and gives any maximum of the density on a bond between two like atoms of a non-metal or metalloid to those atoms.", "Electrons between the atoms, as in an electride, count as an atom's unless the density has a maximum there.", "The values leave out spin–orbit coupling."], "structure": {"cell": {"a": 17.809, "b": 4.102, "c": 8.187, "beta": 102.7}, "sites": [["Y", "4i", 0.1689, 0, 0.5812], ["Y", "4i", 0.1722, 0, 0.0937], ["Y", "4i", 0.4972, 0, 0.7352], ["Ge", "4i", 0.3334, 0, 0.6657], ["Sb", "2a", 0, 0, 0], ["S", "2c", 0, 0, 0.5], ["S", "4i", 0.3345, 0, 0.1663]], "relaxed_in": "r²SCAN", "starting_structure": "a calculated one from the Alexandria database"}, "values": {"mean_charges_e": {"Y": 1.77, "Ge": -2.08, "Sb": -1.76, "S": -1.56}, "mean_basin_volumes_Å3": {"Y": 16.0, "Ge": 34.1, "Sb": 38.2, "S": 29.8}}, "ground_state": {"method": "r²SCAN", "program": "our DFT code", "energy_above_hull_meV_per_atom": 49, "magnetic_order": "none"}, "run_times": {"this_property": ["Our DFT code, r²SCAN single point with Bader charges (12 atoms, 288 k-points): 13 s on 16 vCPUs (AMD EPYC)."]}}